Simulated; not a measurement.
{"formula": "ZnFeSnO4", "space_group": "P4_122", "property": "a calculation that gave no result", "of": {"calculation": "magnetocrystalline anisotropy", "settings": {"functional": "r2SCAN", "self-consistent": false}}, "method": {"name": "magnetocrystalline anisotropy, for the crystal as relaxed in r²SCAN+U (U = 2.5 eV on Fe)", "program": "dft"}, "notes": ["The remaining notes are on the crystal's structure and ground state.", "In our tests on oxides, the gap in r²SCAN with a U missed measured ones by 0.5 eV on average, and was about as often too wide as too narrow.", "r²SCAN+U can choose the wrong magnetic order, or give one to a crystal that really has none."], "caution": "The crystal's structure or ground state is in some doubt; see the notes after the results.", "structure": {"cell": {"a": 6.215, "c": 8.613}, "sites": [["Zn", "4a", 0, 0.2319, 0], ["Fe", "4c", 0.2435, 0.2435, 0.375], ["Sn", "4b", 0.5, 0.2404, 0], ["O", "8d", 0.0189, 0.2572, 0.7565], ["O", "8d", 0.2579, 0.476, 0.9905]], "relaxed_in": "r²SCAN+U (U = 2.5 eV on Fe)", "starting_structure": "a calculated one from the Open Quantum Materials Database"}, "ground_state": {"method": "r²SCAN+U", "program": "dft", "energy_above_hull_meV_per_atom": 19, "magnetic_order": "antiferromagnetic"}, "notes_on_the_results": {"notes": ["The anisotropy is not settled, since the spins' response to spin–orbit coupling comes out unstable. An unstable response may be the method's fault, or the calculated collinear order may be no minimum.", "The remaining notes are on the crystal's structure and ground state.", "The lowest calculated mixture of competing phases rests on the fitted energy of Fe, with which that metal's compounds are usually off by 0.1 eV for each of its atoms, and seldom by over 0.3. Alloys and other metal-rich compounds of Fe are left out in r²SCAN+U, and one of them might lower the mixture."]}, "run_times": {"this_calculation": ["r²SCAN single point with force-theorem magnetic anisotropy, stopped by an error, 3 runs (28 atoms, 54 k-points, spin-polarised): 58 s to 4.7 min each on 16 vCPUs, summing to 8.2 min."]}}